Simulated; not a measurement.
{"formula": "Ti5Nb2O14", "space_group": "Cmmm", "property": "Bader charges", "method": {"name": "r²SCAN+U (U = 1.4 eV on Ti), with Bader's analysis of the density", "program": "our DFT code", "known_error": "In our tests on over 100 crystals, our DFT code's and VASP's mean charges of an element differed by 0.01 e in the median, and by about 0.3 e at most, in perchlorates, where our DFT code's match a calculation with all the electrons."}, "notes": ["Sites are numbered by element in the order of the structure's list, and are given only where an element's atoms differ by 0.05 e or more.", "A Bader charge is not an oxidation state: in a salt it's usually smaller, and in an alloy it also counts how the atoms share the space.", "Our own script averages the atoms' charges, and gives any maximum of the density on a bond between two like atoms of a non-metal or metalloid to those atoms.", "Electrons between the atoms, as in an electride, count as an atom's unless the density has a maximum there.", "The remaining notes are on the crystal's structure and ground state.", "r²SCAN+U can choose the wrong magnetic order, or give one to a crystal that really has none.", "A U can give moments to a compound with one d electron that really has none, as it does the metal SrVO₃, and VO₂, whose ions really pair."], "caution": "The crystal's structure or ground state is in some doubt; see the notes after the results.", "values": {"mean_charges_e": {"Ti": 2.32, "Nb": 2.86, "O": -1.24}, "charges_of_unlike_sites_e": {"Ti1": 2.39, "Ti2": 2.14, "Ti3": 2.36, "Ti4": 2.41, "Ti5": 2.42, "Ti6": 2.13}, "mean_basin_volumes_Å3": {"Ti": 7.3, "Nb": 9.0, "O": 12.6}}, "structure": {"cell": {"a": 6.574, "b": 6.636, "c": 21.087}, "sites": [["Ti", "2a", 0, 0, 0], ["Ti", "2c", 0.5, 0, 0.5], ["Ti", "4k", 0, 0, 0.1453], ["Ti", "4k", 0, 0, 0.2851], ["Ti", "4k", 0, 0, 0.4301], ["Ti", "4l", 0, 0.5, 0.2152], ["Nb", "4l", 0, 0.5, 0.0749], ["Nb", "4l", 0, 0.5, 0.3577], ["O", "4h", 0.1927, 0, 0.5], ["O", "4i", 0, 0.303, 0], ["O", "8n", 0, 0.2963, 0.1401], ["O", "8n", 0, 0.2982, 0.2883], ["O", "8n", 0, 0.2968, 0.4261], ["O", "8o", 0.1939, 0, 0.3574], ["O", "8o", 0.1942, 0, 0.0707], ["O", "8o", 0.1932, 0, 0.2147]], "relaxed_in": "r²SCAN+U (U = 1.4 eV on Ti)", "starting_structure": "a calculated one from the Materials Project"}, "ground_state": {"method": "r²SCAN+U", "program": "our DFT code", "energy_above_hull_meV_per_atom": 7, "magnetic_order": "ferrimagnetic"}, "notes_on_the_results": {"notes": ["The remaining notes are on the crystal's structure and ground state.", "The ground state's Fermi level lies about 1.0 eV above a gap of about 1.6 eV, with 4 electrons between them for every 42 atoms.", "The crystal comes out as a metal with its U, which suits insulators: a U favours moments, and an order of charges or orbitals that would open a gap can be missed."]}, "run_times": {"this_property": ["Our DFT code, r²SCAN+U single point with Bader charges (42 atoms, 256 k-points, spin-polarised): 3.0 min on 16 vCPUs (AMD EPYC)."]}}